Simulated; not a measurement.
{"formula": "NaH3Se2O6", "space_group": "P2_1/c", "property": "relaxed structure and ground state", "method": {"name": "r²SCAN", "program": "VASP 6.6.1", "in_general": "The crystal is relaxed with density functional theory in VASP, a plane-wave PAW code, using r²SCAN, a meta-GGA functional, with spin. DFT starts from a learned potential's guess (PET-MAD or PET-OMat) where that lies near the starting structure, and from the starting structure too where the guess goes far. A few collinear magnetic orders are tried wherever a moment survives, and the relaxation keeps the starting symmetry unless such an order lowers it. All this is at 0 K, for perfectly ordered crystals, without zero-point energy, spin–orbit coupling, a Hubbard U or long-range dispersion forces. VASP gives the energies, forces and stresses, and our own optimiser moves the atoms and the cell, with the stress corrected for the finite cutoff.", "caveats": ["In the real crystal, each H lies in one of two places at random. Here a third of them lie midway between those places, and the rest in one of them."]}, "values": {"volume_Å3_per_atom": 11.91, "density_g_per_cm3": 3.25, "formation_energy_eV_per_atom": -1.084, "cohesive_energy_eV_per_atom": 3.58, "band_gap_eV": 4.74, "least_direct_gap_eV": 4.89, "magnetic_order": "none"}, "structure": {"cell": {"a": 5.794, "b": 4.848, "c": 11.549, "beta": 118.22}, "sites": [["Na", "2a", 0, 0, 0], ["H", "2b", 0.5, 0, 0], ["H", "4e", 0.2766, 0.0414, 0.6651], ["Se", "4e", 0.3274, 0.6186, 0.8319], ["O", "4e", 0.1457, 0.709, 0.1931], ["O", "4e", 0.3315, 0.6743, 0.4532], ["O", "4e", 0.3516, 0.2097, 0.6414]], "relaxed_in": "r²SCAN", "starting_structure": "a calculated one from the Materials Cloud three-dimensional crystals database, as copied in the data set Massive Atomic Diversity", "before_relaxation": {"space_group": "P2_1/c", "cell": {"a": 5.742, "b": 4.739, "c": 11.572, "beta": 118.09}, "sites": [["Na", "2a", 0, 0, 0], ["H", "2b", 0.5, 0, 0], ["H", "4e", 0.2693, 0.029, 0.672], ["Se", "4e", 0.331, 0.6072, 0.8315], ["O", "4e", 0.1386, 0.7033, 0.1956], ["O", "4e", 0.3416, 0.6914, 0.4582], ["O", "4e", 0.3522, 0.2077, 0.6484]]}}, "notes_on_the_results": {"notes": ["Relaxed NaH₃Se₂O₆: space group P2_1/c, 24 atoms in the primitive cell, 11.91 Å³ per atom, 3.25 g/cm³", "Neighbours: Na has 6 O (4 at 2.38 and 2 at 2.43 Å) [NaO₆ octahedron, angles 81 to 99°]. H1 has 2 O at 1.21 Å (180° apart). H2 has 1 O at 1.02 Å, and faces 1 O at 1.54 Å (O–H···O 176°). Se has 3 O (1 at 1.67, 1 at 1.71 and 1 at 1.79 Å) [SeO₃ trigonal pyramid]. O1 has 1 H at 1.54 Å on another atom, 1 Se at 1.67 Å and 1 Na at 2.43 Å. O2 has 1 H at 1.21 Å, 1 Se at 1.71 Å and 1 Na at 2.38 Å. O3 has 1 H at 1.02 Å, 1 Se at 1.79 Å and 1 Na at 2.38 Å.", "Formation energy: −1.084 eV per atom, from bcc Na (space group Im-3m), H₂ molecules, trigonal Se (space group P3_121) and O₂ molecules.", "Magnetism: no moments survive from a start with parallel spins.", "Band gap (r²SCAN): 4.74 eV, indirect, from the zone-boundary point k = (0, 0.5, 0.5) to a point near k = (0.5, 0.2, 0). The least direct gap is 4.89 eV, at a point near k = (0.5, 0.23, 0). Here k is in the reciprocal axes of the conventional cell."]}, "run_times": {"this_calculation": ["The learned potential PET-MAD, first guess at the structure, which DFT may not use (24 atoms): 14 s on 4 vCPUs (AMD EPYC).", "VASP, r²SCAN single point (24 atoms, 18 k-points, spin-polarised, light settings): 4.7 min on 4 vCPUs (AMD EPYC).", "VASP, r²SCAN single point (24 atoms, 72 k-points): 2.7 min on 16 vCPUs (Intel Xeon).", "The learned potential PET-OMat, finite-difference Hessian to precondition DFT's relaxation (24 atoms): 11 s on 4 vCPUs (AMD EPYC).", "VASP, r²SCAN relaxation (24 atoms, 18 k-points, 4 steps): 4.3 min on 16 vCPUs (AMD EPYC).", "VASP, r²SCAN single point with band energies (24 atoms, 36 k-points, bands at 124 k-points): 7.4 min on 16 vCPUs (Intel Xeon).", "Together these used 4.2 vCPU-hours."]}}